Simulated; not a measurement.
{"formula": "Ag7Au2", "space_group": "P-62m", "property": "electric field gradients and quadrupole couplings", "method": {"name": "r²SCAN", "program": "dft", "known_error": "In our tests on 74 crystals, 83 quadrupole couplings of various elements lay typically 10% from the measured ones, and within 25% four times in five, though small ones can be far off."}, "notes": ["The gradients are for atoms at rest. Vzz is the tensor's principal value of largest size. A coupling is the size of eQVzz/h, for the isotope's tabulated quadrupole moment Q (Stone, IAEA, INDC(NDS)-0833, 2021). A site's number counts its element's sites in the structure's order. The gradients are calculated with harder PAW data than usual, which can change the gradients at elements other than Au by about a tenth.", "Spin–orbit coupling is left out, which can move the gradients at and beside Au. In our tests it moved some heavy elements' by next to nothing, and Bi's in Bi₂Se₃ by over half."], "caution": "Some of these results are doubtful; see the notes after them.", "values": {"sites": {"Ag1": {"Vzz_1e21_V_per_m2": null}, "Ag2": {"Vzz_1e21_V_per_m2": -1.55, "asymmetry": 0.88}, "Ag3": {"Vzz_1e21_V_per_m2": 2.52, "asymmetry": 0.46}}}, "structure": {"cell": {"a": 7.999, "c": 2.845}, "sites": [["Ag", "1a", 0, 0, 0], ["Ag", "3f", 0.3584, 0, 0], ["Ag", "3g", 0.6945, 0, 0.5], ["Au", "2d", "1/3", "2/3", 0.5]], "relaxed_in": "r²SCAN", "starting_structure": "a calculated one from the Alexandria database"}, "ground_state": {"method": "r²SCAN", "program": "dft", "energy_above_hull_meV_per_atom": 34, "magnetic_order": "none"}, "notes_on_the_results": {"notes": ["In 10²¹ V/m², Vzz comes out as −0.18 (asymmetry 0.00) at Ag1. That isn't given as a value, since it changes much with the k-points.", "At Au, a coarser mesh of k-points changes the gradient by 21%.", "By Löwdin's projections, Au's d orbitals hold 9.80 electrons, and dxy + dx²−y² − (dxz + dyz)/2 − dz² is +0.02, with z along the axis of Vzz. These counts move charge from anions to cations, so they compare only between sites with like neighbours, and to about 0.03 electron. A positive imbalance makes Vzz more positive, but uneven p orbitals, which aren't counted, often outweigh it.", "At Ag2 and Ag3, a coarser mesh of k-points may change the gradient by up to a quarter, or by 0.04 × 10²¹ V/m² where it is small.", "Where the asymmetry is near 1, Vzz's sign and axis say little.", "The remaining notes are on the crystal's structure and ground state.", "Another structure of this formula, one from Alexandria in space group P-31m, lies 19 meV per atom below the crystal."]}, "run_times": {"this_property": ["r²SCAN single point with electric field gradients (9 atoms, 3,509 k-points, 800 eV cutoff): 97 s on 16 vCPUs (Intel Xeon).", "r²SCAN single point with electric field gradients (9 atoms, 1,408 k-points, 800 eV cutoff): 2.2 min on 4 vCPUs (Intel Xeon).", "r²SCAN single point (9 atoms, 612 k-points): 57 s on 4 vCPUs (Intel Xeon).", "Together these used 39 vCPU-minutes."]}}